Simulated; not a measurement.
{"formula": "Cs3B6H12Se4Br", "space_group": "P6_3mc", "property": "point defect", "of": {"defect": "interstitial H"}, "method": {"name": "HSE06 supercell at one k-point, with the atoms held where r²SCAN left them after a search in PBEsol, and corrected for its size", "program": "VASP 6.6.1, with our DFT code for the band gap and the permittivities, and pydefect 0.10.1 for the correction", "known_error": "Hydrogen's levels were 0.09 eV from measured ones on average in eight semiconductors, though in wide gaps it came out deep where a shallow state is also seen."}, "notes": ["Charges from +1 to −1 were calculated, in a supercell of 104 atoms whose images lie 10.7 Å apart. There, at one mean-value k-point, away from Γ, VASP relaxed twelve defect structures with PBEsol, and then, with r²SCAN, the best at each charge that the defect held. A relaxation stops, often at its first step in the second functional, once it is predicted to gain under 4 meV more in the first or 8 meV in the second, and that gain is counted. One that runs out of steps may have up to 50 meV left. The size correction (after Kumagai and Oba) uses a static permittivity of 5.4 to 5.9 by axis.", "Only its likeliest places were calculated, so a lower one may have been missed. Only the nearest neighbours are listed, so longer bonds may be left out.", "The remaining notes are on the crystal's structure and ground state.", "The gap in r²SCAN is typically 20 to 30% too narrow, by our tests."], "caution": "Some of these results are doubtful; see the notes after them.", "structure": {"cell": {"a": 10.721, "c": 8.887}, "sites": [["Cs", "6c", 0.1558, 0.8442, 0], ["B", "6c", 0.2308, 0.7692, 0.3657], ["B", "6c", 0.4363, 0.5637, 0.6689], ["H", "6c", 0.4338, 0.5662, 0.8046], ["H", "6c", 0.4963, 0.5037, 0.6174], ["H", "12d", 0.1076, 0.4044, 0.3236], ["Se", "2b", "1/3", "2/3", 0.2765], ["Se", "6c", 0.2258, 0.7742, 0.5969], ["Br", "2a", 0, 0, 0.254]], "relaxed_in": "r²SCAN", "starting_structure": "a calculated one from the Materials Project"}, "values": {"host_band_gap_eV": 5.62, "stable_charges": [1, -1], "transition_levels": [{"charges": "+1/-1", "above_valence_band_eV": 2.43, "below_conduction_band_eV": 3.19}]}, "ground_state": {"method": "r²SCAN", "program": "our DFT code", "energy_above_hull_meV_per_atom": 0, "magnetic_order": "none"}, "notes_on_the_results": {"notes": ["VASP then ran HSE06 on three of the defect's structures and on the perfect cell, with the atoms held. Those are the states that were stable in r²SCAN or might become so, and the hybrid hasn't tested any other charge. The valence-band top is the perfect cell's highest level, moved by r²SCAN's step from its k-point to the true top, and the gap of 5.6 eV is HSE06's by our DFT code.", "As the Fermi level rises through the gap, the defect's charge goes from +1 to −1. (+1/−1) lies 2.43 eV above the valence-band top and 3.19 eV below the conduction-band bottom. It takes more than one electron at once (negative U), and there the charge 0 lies 0.31 eV higher.", "Counting from the valence-band top, the study from r²SCAN's energies, in the same gap, has (+1/−1) at 2.40 eV.", "At a charge of −1, it has 1 B at 1.20 Å, and one H atom has moved 0.9 Å away from it. At a charge of +1, it has 2 Br at 1.70 Å.", "HSE06 often makes so wide a gap too narrow, by a few tenths of an eV or, in the widest, by over 2 eV, so levels may lie further from one edge or both than is given, and one just inside the true gap may be missed."]}, "run_times": {"this_property": ["Our DFT code, r²SCAN single point (52 atoms, 3×3×3 k-mesh): 54 s on 4 vCPUs (Intel Xeon).", "Our DFT code, HSE06 single point with band energies (52 atoms, 12 k-points, bands at 2 k-points): 2.2 min on 32 vCPUs (AMD EPYC).", "Our DFT code, r²SCAN single point with band energies (52 atoms, 36 k-points, bands at 4 k-points): 12 s on 16 vCPUs (AMD EPYC).", "Our DFT code, r²SCAN DFPT Γ-point phonons, permittivity and Born charges with their ground state (52 atoms, 3×3×3 k-mesh, further k-points of its own for the field's response): 4.3 min on 16 vCPUs (Intel Xeon).", "pydefect, finite-size charge corrections, 15 runs: 2 to 4 s each on 4 vCPUs, summing to 35 s.", "Its runs, timed or not, include those on the perfect crystal, and the semilocal search for the defect's structures."]}}